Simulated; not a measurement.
{"formula": "Ba2CuTeO6", "space_group": "I4/mmm", "property": "effective masses", "method": {"name": "r²SCAN without spin–orbit coupling or phonons, as the bare bands' conductivity masses, averaged over each edge's carriers at 300 K", "program": "The DFT code and BoltzTraP2 26.3.1", "known_error": "We have no test on magnets, whose masses depend strongly on the functional."}, "notes": ["A carrier's mass is the harmonic mean over directions.", "The distance to the next band is the least at one k-point, among the states within 0.1 eV of the edge.", "The masses are averaged over magnetic domains.", "The moments are held in their order, which a real crystal may have lost at 300 K. Another order, even of nearly the same energy, can halve or double a heavy mass.", "The remaining notes are on the crystal's structure and ground state.", "r²SCAN can choose the wrong magnetic order, or give one to a crystal that really has none."], "caution": "Some of these results are doubtful; see the notes after them.", "structure": {"cell": {"a": 5.588, "c": 8.73}, "sites": [["Ba", "4d", 0, 0.5, 0.25], ["Cu", "2a", 0, 0, 0], ["Te", "2b", 0, 0, 0.5], ["O", "4e", 0, 0, 0.2813], ["O", "8h", 0.2524, 0.2524, 0]], "relaxed_in": "r²SCAN", "starting_structure": "a calculated one from the Open Quantum Materials Database"}, "values": {"electron_mass_mₑ": 2.2, "electron_masses_by_direction_mₑ": {"in the ab plane": 1.6, "along c": 9.5}, "electron_density_of_states_mass_mₑ": 5.7, "effective_density_of_conduction_states_at_300_K_per_cm3": 3.4e+20, "distance_to_the_next_conduction_band_of_its_spin_eV": 1.87, "hole_mass_mₑ": 1.6, "hole_masses_by_direction_mₑ": {"in the ab plane": 2.1, "along c": 1.1}, "hole_density_of_states_mass_mₑ": 1.7, "effective_density_of_valence_states_at_300_K_per_cm3": 5.5e+19, "distance_to_the_next_valence_band_of_its_spin_eV": 0.04}, "ground_state": {"method": "r²SCAN", "program": "dft", "energy_above_hull_meV_per_atom": 7, "magnetic_order": "antiferromagnetic", "kind_of_order_is_decided_in_this_method": false}, "notes_on_the_results": {"notes": ["The gap of these bands, 1.02 eV, is well under HSE06's, 2.96, but HSE06 can overstate the gaps of such compounds, so either may be the nearer.", "The magnetic cell is twice as large as the crystal's primitive cell. That folds the bands, so the next band can be the same one, brought from another wavevector.", "The remaining notes are on the crystal's structure and ground state.", "The crystal's relaxation began in space group Fm-3m with 10 atoms in the primitive cell, and didn't keep that symmetry.", "The crystal lies 7 meV per atom above another structure of this formula, one from the Materials Project in space group P-1.", "The magnetic order is undecided, since the states that were compared may fill their orbitals differently.", "Against the structure on which the magnetic orders were first compared, the lowest one's relaxation strains the crystal by up to 5.3% and shifts atoms by up to 0.12 Å.", "Without a U, the gap in r²SCAN of a compound with moments on an open d shell can be several times too narrow."]}, "run_times": {"this_property": ["r²SCAN single point with band energies, 5 runs (20 atoms, 150 k-points, spin-polarised): from 28 s (bands at 254 k-points) to 93 s (bands at 255 k-points) on 16 vCPUs, summing to 5.3 min.", "BoltzTraP2, band interpolation and Boltzmann transport (20 atoms, 14 bands, 511 irreducible k-points): 6 s on 4 vCPUs (AMD EPYC).", "Together these used 86 vCPU-minutes."]}}